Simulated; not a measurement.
{"formula": "Dy2MgSi2", "space_group": "P4/mbm", "property": "optical response and colour of a metal", "method": {"name": "r²SCAN", "program": "our DFT code", "known_error": "In our tests on 21 metals, its reflectance near 633 nm missed the measured one by 4 percentage points in the median, but by 19 to 28 in copper, TiN and AuAl₂, and in an earlier test by 38 in VN."}, "notes": ["The spectrum is that of independent particles, without local fields or spin–orbit coupling. The free electrons' damping isn't calculated, but taken as 0.1 eV. The transitions between bands are smeared by 0.1 eV, and their lifetimes, which would smooth peaks and dips, are left out.", "A reflectance is a flat surface's at normal incidence, and the colour is that of its mirror reflection in daylight. They and ε are means over polarisations. The film is free-standing and has that mean ε, and the sunlight is AM1.5G. The sphere is far smaller than the wavelength, and a value for a range is a mean over photon energy. The dip is the lowest clear local minimum from 390 to 750 nm, and its place is only rough.", "The 4f electrons of Dy are held in the core, so every transition from or to them is missing.", "The lowest plasmon is taken as the first energy at which ε₁ rises through zero with an ε₂ under 2, or under 5 if that zero is sharp. The strongest peak of energy loss can lie far higher. Over 8 eV ε₁ often grazes zero, so the plasmon can be many eV wide, and another zero could have counted. Its energy hasn't been tested against measurement.", "The remaining notes are on the crystal's structure and ground state.", "Dy is calculated as trivalent, with its 4f electrons held in the core, so their moment and levels are left out. Its PAW file is pslibrary's, regenerated with an added f projector that was set by agreement with VASP."], "structure": {"cell": {"a": 7.155, "c": 4.209}, "sites": [["Dy", "4g", 0.1784, 0.6784, 0], ["Mg", "2b", 0, 0, 0.5], ["Si", "4h", 0.3825, 0.8825, 0.5]], "relaxed_in": "r²SCAN", "starting_structure": "a measured one from the Crystallography Open Database"}, "values": {"unscreened_plasma_energy_of_free_electrons_eV": 2.77, "least_unscreened_plasma_energy_over_polarisations_eV": 2.44, "polarisation_of_plasmon_and_onset": "along c", "lowest_plasmon_eV": 14.85, "interband_onset_eV": null, "reflectance_percent": {"450 nm": 48, "550 nm": 49, "633 nm": 46, "650 nm": 45}, "permittivity_at_633_nm": {"ε1": 11, "ε2": 17}, "dip_in_reflectance": {"wavelength_nm": 390, "reflectance_percent": 45}, "interband_ε2": {"0.5 eV": 20, "0.75 eV": 20, "1 eV": 16, "1.25 eV": 15, "1.5 eV": 16, "2 eV": 17, "3 eV": 14, "5 eV": 9.2}, "colour_CIELAB": {"L*": 75, "a*": -2, "b*": 0, "C*": 2}, "sunlight_absorbed_by_an_opaque_piece_percent": 53, "daylight_through_a_10_nm_film_percent": 23, "width_of_hyperbolic_range_eV": 0.0, "absorption_of_a_small_sphere_in_water_um2_per_um3": {"400 to 700 nm": 12, "700 to 1350 nm": 5.1}, "mean_interband_ε2_from_800_to_2500_nm": 17}, "ground_state": {"method": "r²SCAN", "program": "our DFT code", "energy_above_hull_meV_per_atom": 0, "magnetic_order_without_4f_moments": "none"}, "notes_on_the_results": {"notes": ["The free electrons' plasma energy is 2.77 eV (2.4 across c and 3.3 along c). The plasmon is given for light polarised along c, where the crystal conducts best. That polarisation's ε₁ first rises through zero at 0.96 eV, but with an ε₂ of 9.8 that is too damped to count as a plasmon. The lowest zero that is sharp, or has little loss, is the plasmon at 14.85 eV.", "Up to 8 eV, the mean ε₂ of the transitions between bands has a local peak of 21 at 2.3 eV. For light polarised along c, the ε₂ of the transitions between bands is already over 1 at 0.3 eV, the lowest energy that is looked at, so no onset is given. A clear window, in which it stays under 1 just above the plasmon, is looked for only where the plasmon lies under 5 eV.", "At 633 nm, depending on the polarisation, it reflects 48% across c and 42% along c, a contrast of 5 points by the unrounded values.", "The absorption of a small sphere of it in water has no strong, clear peak between 0.5 and 5 eV, but rises to 58 μm² per μm³ by 5 eV. The sphere's plasmon needs ε₁ near −3.5 and a small ε₂.", "From 2.68 eV to 4.03 eV, ε₁ is negative for one polarisation and positive for another, and that is the widest of several such stretches. But to count as hyperbolic it has to be larger in size than ε₂ in both, and no such range is 0.05 eV wide. Within that stretch it comes nearest at 3.89 eV, where ε is −2.1 + 12i across c and 3.1 + 18i along c."]}, "run_times": {"this_property": ["Our DFT code, r²SCAN single point with independent-particle optics (10 atoms, 252 k-points, 82 empty bands): 11 min on 4 vCPUs (AMD EPYC)."]}}